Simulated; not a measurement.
{"formula": "CsMgCl3", "space_group": "P6_3/mmc", "property": "infrared spectrum", "method": {"name": "r²SCAN+rVV10, from the harmonic vibrations at Γ and the Born charges, with the response to a field in r²SCAN", "program": "dft", "known_error": "In our tests of r²SCAN on 200 measured infrared and Raman lines of 41 crystals, half of the frequencies were within 1.6% and nine in ten within 7%, soft ones worst, but no intensity was compared with a measurement."}, "notes": ["By symmetry, the optical modes are A1g + E1g + 3E2g, seen in Raman spectra alone; 2A2u + 3E1u, seen in infrared spectra alone; and A2g + 2B1g + B1u + 2B2u + 2E2u, seen in neither.", "Only a few kinds of bond are examined in naming a mode's motion, so it may also stretch others.", "The lines are at their harmonic, transverse frequencies. Stability away from Γ wasn't calculated. Intensities are areas, averaged over directions and for a mole of the formula as it's written. A relative one has the largest as 100, and is null where symmetry forbids the line. Brackets give the direction of the field that is absorbed. Only the main shares of the kinetic energy are given.", "The remaining notes are on the crystal's structure and ground state.", "The gap of a halide in r²SCAN+rVV10 is typically 25 to 35% too narrow, by our tests."], "caution": "Some of these results are doubtful; see the notes after them.", "structure": {"cell": {"a": 7.188, "c": 6.124}, "sites": [["Cs", "2c", "1/3", "2/3", 0.25], ["Mg", "2a", 0, 0, 0], ["Cl", "6h", 0.842, 0.684, 0.25]], "relaxed_in": "r²SCAN+rVV10", "starting_structure": "a calculated one from the Materials Project"}, "values": {"infrared_active_lines": 5, "strongest_line_cm-1": 314, "its_intensity_km_per_mol": 401, "total_intensity_km_per_mol": 833, "highest_polar_longitudinal_frequency_cm-1": 357, "lines": [{"frequency_cm-1": 41, "symmetry": "B1g", "relative_intensity": null, "raman_active": false, "kinetic_energy": "Cs 100%"}, {"frequency_cm-1": 49, "symmetry": "A2u (∥ c)", "relative_intensity": 6, "raman_active": false, "kinetic_energy": "Cs 50%, Cl 41%"}, {"frequency_cm-1": 56, "symmetry": "E2g", "relative_intensity": null, "raman_active": true, "kinetic_energy": "Cs 96%"}, {"frequency_cm-1": 76, "symmetry": "A2g", "relative_intensity": null, "raman_active": false, "kinetic_energy": "Cl 100%"}, {"frequency_cm-1": 80, "symmetry": "E1u (⊥ c)", "relative_intensity": 16, "raman_active": false, "kinetic_energy": "Cs 49%, Cl 42%"}, {"frequency_cm-1": 116, "symmetry": "B1u", "relative_intensity": null, "raman_active": false, "kinetic_energy": "Cl 100%"}, {"frequency_cm-1": 131, "symmetry": "E1g", "relative_intensity": null, "raman_active": true, "kinetic_energy": "Cl 100%"}, {"frequency_cm-1": 136, "symmetry": "E2g", "relative_intensity": null, "raman_active": true, "kinetic_energy": "Cl 96%"}, {"frequency_cm-1": 136, "symmetry": "E2u", "relative_intensity": null, "raman_active": false, "kinetic_energy": "Cl 59%, Mg 41%"}, {"frequency_cm-1": 172, "symmetry": "E1u (⊥ c)", "relative_intensity": 5, "raman_active": false, "kinetic_energy": "Cl 94%"}, {"frequency_cm-1": 191, "symmetry": "E2g", "relative_intensity": null, "raman_active": true, "kinetic_energy": "Cl 100%"}, {"frequency_cm-1": 213, "symmetry": "B1g", "relative_intensity": null, "raman_active": false, "kinetic_energy": "Cl 100%"}, {"frequency_cm-1": 228, "symmetry": "B2u", "relative_intensity": null, "raman_active": false, "kinetic_energy": "Cl 92%"}, {"frequency_cm-1": 230, "symmetry": "E2u", "relative_intensity": null, "raman_active": false, "kinetic_energy": "Mg 59%, Cl 41%", "motion": "stretches Mg–Cl"}, {"frequency_cm-1": 251, "symmetry": "A2u (∥ c)", "relative_intensity": 80, "raman_active": false, "kinetic_energy": "Mg 81%, Cl 19%", "motion": "stretches Mg–Cl"}, {"frequency_cm-1": 257, "symmetry": "A1g", "relative_intensity": null, "raman_active": true, "kinetic_energy": "Cl 100%"}, {"frequency_cm-1": 314, "symmetry": "E1u (⊥ c)", "relative_intensity": 100, "raman_active": false, "kinetic_energy": "Mg 76%, Cl 23%", "motion": "stretches Mg–Cl"}, {"frequency_cm-1": 389, "symmetry": "B2u", "relative_intensity": null, "raman_active": false, "kinetic_energy": "Mg 92%", "motion": "stretches Mg–Cl"}]}, "ground_state": {"method": "r²SCAN+rVV10", "program": "dft", "energy_above_hull_meV_per_atom": 0, "magnetic_order": "none"}, "notes_on_the_results": {"notes": ["The second strongest line, at 251 cm⁻¹, is 80% as strong as the strongest, so a small error could make them change places.", "The Born charges, as means over directions and each element's atoms, are 1.35 for Cs, 1.98 for Mg and −1.11 for Cl."]}, "run_times": {"this_property": ["r²SCAN+rVV10 finite-difference Γ-point phonons with their ground state (10 atoms, 4×4×4 k-mesh): 22 s on 16 vCPUs (AMD EPYC).", "r²SCAN DFPT permittivity and Born charges with their ground state (10 atoms, 4×4×4 k-mesh, further k-points of its own for the field's response): 11 s on 16 vCPUs (AMD EPYC).", "Together these used 8.8 vCPU-minutes."]}}